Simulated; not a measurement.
{"formula": "CaSO4", "space_group": "Pmn2_1", "property": "band gap", "method": {"name": "HSE06, without phonons or spin–orbit coupling, but for the values that name the coupling", "program": "dft"}, "notes": ["Coordinates of k are in the reciprocal axes of the conventional cell."], "structure": {"cell": {"a": 6.894, "b": 4.741, "c": 4.696}, "sites": [["Ca", "2a", 0, 0.1476, 0], ["S", "2a", 0, 0.6612, 0.5044], ["O", "2a", 0, 0.3568, 0.4405], ["O", "2a", 0, 0.6868, 0.8191], ["O", "4b", 0.1722, 0.8024, 0.3809]], "relaxed_in": "r²SCAN", "starting_structure": "a calculated one from the Open Quantum Materials Database"}, "values": {"band_gap_eV": 7.9, "gap_type": "indirect", "valence_top_at": "zone-boundary point k = (0, 0.5, 0)", "conduction_bottom_at": "Γ", "least_direct_gap_eV": 8.33, "least_direct_gap_at": "Γ", "band_gap_with_spin_orbit_eV": 7.9}, "ground_state": {"method": "r²SCAN", "program": "dft", "energy_above_hull_meV_per_atom": 31, "band_gap_eV": 6.75, "magnetic_order": "none"}, "notes_on_the_results": {"notes": ["Spin–orbit coupling doesn't change the gap in r²SCAN on this structure, and so is taken not to change HSE06's.", "The remaining notes are on the crystal's structure and ground state.", "The crystal lies 31 meV per atom above another structure of this formula, a measured one (COD 9017811) in space group Cmcm."], "on_the_method": {"known_error": "In our tests on 19 crystals other than halides to which it gave over 6 eV, HSE06 missed the measured gap, mostly an edge of absorption, by 0.65 eV on average, and was usually too narrow."}}, "run_times": {"this_property": ["HSE06 single point with band energies (12 atoms, 32 k-points, bands at 1 k-point): 10 s on 16 vCPUs (Intel Xeon).", "r²SCAN+SOC single point with band energies (12 atoms, 72 k-points, with a search for the band edges over many further k-points): 16 s on 16 vCPUs (AMD EPYC).", "Together these used 6.9 vCPU-minutes.", "Of these, the runs added for a study of the band edges with spin–orbit coupling (methods run: r²SCAN+SOC) used 4.3 vCPU-minutes.", "A calculation may also rest on runs that weren't added for it."]}}